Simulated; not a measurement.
{"formula": "CsScGeCl6", "space_group": "P312", "property": "effective masses", "method": {"name": "r²SCAN+rVV10 without spin–orbit coupling or phonons, as the bare bands' conductivity masses, averaged over each edge's carriers at 300 K", "program": "The DFT code and BoltzTraP2 26.3.1"}, "notes": ["A carrier's mass is the harmonic mean over directions.", "The distance to the next band is the least at one k-point, among the states within 0.1 eV of the edge.", "A density-of-states mass gives the effective density of states at 300 K, and can lie under the conductivity mass where a band isn't parabolic.", "Values are capped at 50 mₑ. A heavier mass is only rough, and the interpolation's noise can make it far too light.", "Coordinates of k are in the reciprocal axes of the conventional cell.", "The remaining notes are on the crystal's structure and ground state.", "The gap of a halide in r²SCAN+rVV10 is typically 25 to 35% too narrow, by our tests."], "caution": "Some of these results are doubtful; see the notes after them.", "values": {"electron_mass_mₑ": "over 50", "electron_masses_by_direction_mₑ": {"in the ab plane": "over 50", "along c": "over 50"}, "electron_density_of_states_mass_mₑ": 29, "effective_density_of_conduction_states_at_300_K_per_cm3": 4e+21, "conduction_bottom_at": "near k = (0.33, 0.33, 0.15)", "distance_to_the_next_conduction_band_eV": 0.0, "hole_mass_mₑ": 24, "hole_masses_by_direction_mₑ": {"in the ab plane": 19, "along c": "over 50"}, "hole_density_of_states_mass_mₑ": 22, "effective_density_of_valence_states_at_300_K_per_cm3": 2.6e+21, "valence_top_at": "near k = (0.33, 0.33, 0.44)", "distance_to_the_next_valence_band_eV": 1.33}, "structure": {"cell": {"a": 6.695, "c": 7.641}, "sites": [["Cs", "1a", 0, 0, 0], ["Sc", "1d", "1/3", "2/3", 0.5], ["Ge", "1f", "2/3", "1/3", 0.5], ["Cl", "6l", 0.0175, 0.3779, 0.3103]], "relaxed_in": "r²SCAN+rVV10", "starting_structure": "a calculated one from the Alexandria database"}, "ground_state": {"method": "r²SCAN+rVV10", "program": "dft", "energy_above_hull_meV_per_atom": 55, "magnetic_order": "none"}, "notes_on_the_results": {"notes": ["The conduction band comes within 0.02 eV of its bottom at a point near k = (0.33, 0.33, 0.44) too.", "Electrons, whose edge lies at a point near k = (0.33, 0.33, 0.15): 64 mₑ in the ab plane and 100 along c, with a harmonic mean of 73. Their band comes within 0.02 eV of that edge at a point near k = (0.33, 0.33, 0.44), where the gap counts as direct. Their density-of-states mass, with all bands and valleys, is 29.4 mₑ. At the edge's own wavevector, the next band lies 0.07 eV higher. Among the states within 0.1 eV of the edge, that vertical distance falls to zero.", "Holes, whose edge lies at a point near k = (0.33, 0.33, 0.44): 19.3 mₑ in the ab plane and 52 along c, with a harmonic mean of 24.4. Their density-of-states mass, with all bands and valleys, is 21.9 mₑ. At the edge's own wavevector, the next band lies 1.42 eV lower. Among the states within 0.1 eV of the edge, that vertical distance falls to about 1.33 eV."], "on_the_method": {"known_error": "We have no test on bands as narrow as its electrons' and holes', whose masses depend strongly on the functional, and whose real carriers often hop as small polarons."}}, "run_times": {"this_property": ["r²SCAN+rVV10 single point with band energies, 2 runs (9 atoms, 48 k-points): 7 s (bands at 2 k-points) and 12 s (bands at 33 k-points) on 4 vCPUs (Intel Xeon).", "r²SCAN+rVV10 single point with band energies, 3 runs (9 atoms, 48 k-points): from 7 s (bands at 120 k-points) to 23 s (bands at 320 k-points) on 16 vCPUs, summing to 51 s.", "BoltzTraP2, band interpolation and Boltzmann transport (9 atoms, 4 bands, 117 irreducible k-points): 3 s on 4 vCPUs (Intel Xeon).", "Together these used 15 vCPU-minutes."]}}